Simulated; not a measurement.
{"formula": "Rb2AgVS4", "space_group": "Fddd", "property": "relaxed structure and ground state", "method": {"name": "r²SCAN+D3", "program": "dft", "in_general": "The crystal is relaxed with density functional theory in a plane-wave PAW code, using r²SCAN+D3, with spin. That is r²SCAN, a meta-GGA functional, with the D3(BJ) correction for dispersion forces. DFT starts from a learned potential's guess (PET-MAD or PET-OMat) where that lies near the starting structure, and from the starting structure too where the guess goes far. A few collinear magnetic orders are tried wherever a moment survives, and the relaxation keeps the starting symmetry unless such an order lowers it. All this is at 0 K, for perfectly ordered crystals, without zero-point energy, spin–orbit coupling or a Hubbard U. D3 adds an attraction between pairs of atoms, whose strength goes by their elements and their numbers of neighbours. It is used with Becke–Johnson damping and without its three-body term. D4 has one, but its pair terms differ too, since they depend on charges and have other fitted numbers. In the binding between layers, chains or molecules, that difference outweighed the triples in about half of 38 crystals that we compared. For some elements the pairs' strength can change abruptly with the number of neighbours, which put steps of up to 75 meV per atom in the energies of their measured crystals as we scaled the cells. Such steps turned up with Cr, Mn, Fe, Co, Ni, Ge, Mo, Tc, Ru, Pd, In, Sn, W, Re, Tl and Pb, though seldom with some of them."}, "structure": {"origin_choice": 2, "cell": {"a": 5.785, "b": 13.273, "c": 22.878}, "sites": [["Rb", "16g", 0.125, 0.125, 0.444], ["Ag", "8a", 0.125, 0.125, 0.125], ["V", "8b", 0.125, 0.125, 0.625], ["S", "32h", 0.0794, 0.2774, 0.9309]], "relaxed_in": "r²SCAN+D3", "starting_structure": "a measured one from the Crystallography Open Database", "before_relaxation": {"space_group": "Fddd", "origin_choice": 2, "cell": {"a": 5.82, "b": 13.359, "c": 23.184}, "sites": [["Rb", "16g", 0.125, 0.125, 0.4451], ["Ag", "8a", 0.125, 0.125, 0.125], ["V", "8b", 0.125, 0.125, 0.625], ["S", "32h", 0.0785, 0.2775, 0.9302]]}}, "values": {"volume_Å3_per_atom": 27.45, "density_g_per_cm3": 3.46, "formation_energy_eV_per_atom": -1.12, "band_gap_eV": 1.58, "least_direct_gap_eV": 1.7, "magnetic_order": "none"}, "measured": ["Measured at an unlisted temperature: a = 5.820 Å, b = 13.359 Å and c = 23.184 Å (Bensch and Dürichen, Chemische Berichte, 1996; COD 1509519). The relaxed volume is 2.5% smaller. In the measured cell, the relaxed fractional coordinates put every atom within 0.03 Å of its measured place."], "notes_on_the_results": {"notes": ["Relaxed Rb₂AgVS₄: space group Fddd, 16 atoms in the primitive cell, 27.45 Å³ per atom, 3.46 g/cm³", "Neighbours: Rb has 8 S at 3.33 to 3.76 Å. Ag has 4 S at 2.50 Å and 2 V at 2.89 Å [AgS₄ tetrahedron, angles 94 to 118°]. V has 4 S at 2.17 Å and 2 Ag at 2.89 Å [VS₄ tetrahedron, angles 107 to 114°]. S has 1 V at 2.17 Å, 1 Ag at 2.50 Å (V–S–Ag 76°) and 4 Rb at 3.33 to 3.76 Å. The shortest Rb–Ag distance is 3.95 Å and Rb–V 3.95 Å.", "Formation energy: −1.120 eV per atom, from bcc Rb (space group Im-3m), fcc Ag (space group Fm-3m), bcc V (space group Im-3m) and orthorhombic S₈ (space group Fddd).", "Magnetism: no moments survive from a start with parallel spins.", "Band gap (r²SCAN+D3): 1.58 eV, indirect, from a point near k = (0.49, 0, 0.02) to Γ. The least direct gap is 1.70 eV, at a point near k = (0.49, 0, 0.02). Here k is in the reciprocal axes of the conventional cell."]}, "run_times": {"this_calculation": ["r²SCAN+D3 single point, 2 runs (16 atoms): 22 s (20 k-points, spin-polarised) and 23 s (120 k-points) on 4 vCPUs (AMD EPYC).", "r²SCAN+D3 relaxation (16 atoms, 20 k-points, 6 steps): 20 s on 4 vCPUs (AMD EPYC).", "r²SCAN+D3 single point with band energies (16 atoms, 20 k-points, bands at 43 k-points): 7 s on 16 vCPUs (AMD EPYC).", "r²SCAN+D3 single point with band energies, 2 runs (16 atoms, 20 k-points): 21 s (bands at 16 k-points) and 26 s (bands at 26 k-points) on 4 vCPUs (AMD EPYC).", "s-dftd3, D3 dispersion energies at several volumes (16 atoms): 1 s on 4 vCPUs (AMD EPYC).", "Together these used 9.4 vCPU-minutes."]}}